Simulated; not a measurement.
{"formula": "Ni5Ga2Al", "space_group": "Cmmm", "property": "electric field gradients and quadrupole couplings", "method": {"name": "r²SCAN", "program": "our DFT code", "known_error": "In our tests on 74 crystals, 83 quadrupole couplings of various elements lay typically 10% from the measured ones, and within 25% four times in five, though small ones can be far off."}, "notes": ["The gradients are for atoms at rest. Vzz is the tensor's principal value of largest size. A coupling is the size of eQVzz/h, for the isotope's tabulated quadrupole moment Q (Stone, IAEA, INDC(NDS)-0833, 2021). A site's number counts its element's sites in the structure's order."], "caution": "Some of these results are doubtful; see the notes after them.", "structure": {"cell": {"a": 6.674, "b": 7.4, "c": 3.705}, "sites": [["Ni", "2a", 0, 0, 0], ["Ni", "4e", 0.25, 0.25, 0], ["Ni", "4h", 0.2742, 0, 0.5], ["Ga", "4j", 0, 0.2222, 0.5], ["Al", "2b", 0.5, 0, 0]], "relaxed_in": "r²SCAN", "starting_structure": "a calculated one from the Open Quantum Materials Database"}, "values": {"sites": {"Ni1": {"Vzz_1e21_V_per_m2": 2.86, "asymmetry": 0.93, "isotope": "61Ni", "quadrupole_coupling_size_MHz": 11.2, "highest_NQR_line_MHz": 6.34}, "Ni2": {"Vzz_1e21_V_per_m2": -3.89, "asymmetry": 0.29, "isotope": "61Ni", "quadrupole_coupling_size_MHz": 15.2, "highest_NQR_line_MHz": 7.72}, "Ni3": {"Vzz_1e21_V_per_m2": -2.55, "asymmetry": 0.21, "isotope": "61Ni", "quadrupole_coupling_size_MHz": 9.99, "highest_NQR_line_MHz": 5.03}, "Ga": {"Vzz_1e21_V_per_m2": 0.93, "asymmetry": 0.97, "isotope": "69Ga", "quadrupole_coupling_size_MHz": 3.86, "highest_NQR_line_MHz": 2.21}, "Al": {"Vzz_1e21_V_per_m2": 2.05, "asymmetry": 0.54, "Vzz_axis": "along b", "isotope": "27Al", "quadrupole_coupling_size_MHz": 7.27, "highest_NQR_line_MHz": 2.07}}}, "ground_state": {"method": "r²SCAN", "program": "our DFT code", "energy_above_hull_meV_per_atom": 13, "magnetic_order": "none"}, "notes_on_the_results": {"notes": ["By Löwdin's projections, Al's p orbital along the axis of Vzz holds 0.73 electrons, and the two across it 0.89 each on average. These counts move charge from anions to cations, so they compare only between sites with like neighbours, and to about 0.03 electron. In our tests an imbalance of under 0.2 electron followed the gradient poorly.", "The gradient at Ni1, Ni2 and Ni3 is less sure than the known error says. In our repeats of gradients over 0.3 × 10²¹ V/m² that passed our other checks, our DFT code's and VASP's sizes differed by over a quarter at 17 of 48 sites of Ni and 12 of 44 of Ir, against 4% of all others.", "At Ni1, Ni2, Ni3 and Ga, a coarser mesh of k-points may change the gradient by up to a quarter, or by 0.04 × 10²¹ V/m² where it is small.", "Where the asymmetry is near 1, Vzz's sign and axis say little."]}, "run_times": {"this_property": ["Our DFT code, r²SCAN single point with electric field gradients, 2 runs (8 atoms): 12 s (2,000 k-points) and 27 s (4,312 k-points) on 16 vCPUs (AMD EPYC).", "Our DFT code, r²SCAN single point (8 atoms, 1,000 k-points): 48 s on 4 vCPUs (AMD EPYC).", "Together these used 14 vCPU-minutes."]}}